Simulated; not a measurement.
{"formula": "Sb2Te2Se", "space_group": "R-3m", "property": "the elastic constants, and the bulk, shear and Young's moduli, in HSE06+D3", "method": {"name": "small strains in HSE06, starting from the crystal as relaxed in HSE06+D3", "program": "dft", "run_in": "HSE06+D3", "as_run": ["The DFT code strained the relaxed crystal in HSE06+D3. Its stresses aren't corrected for its coarse k-mesh, since r²SCAN may not hold this insulator's state."], "by_quantity": ["bulk modulus: HSE06+D3, Hill's mean"], "in_general": "The crystal is relaxed in HSE06, with D3 dispersion if its ground state is in HSE06+D3 or has layers, chains or molecules, and strained slightly along each independent direction, in its magnetic order. Each cell's atoms are relaxed on a coarse k-mesh, and r²SCAN's change of stress on a fine one corrects for that, except in magnetic, correlated or nearly gapless insulators. The moduli are Hill's means at 0 K. The DFT code relaxes the crystal and each strained cell's atoms, and gives the stresses. Our own scripts combine them and fit the constants."}, "notes": ["The DFT code strained the relaxed crystal in HSE06+D3. Its stresses aren't corrected for its coarse k-mesh, since r²SCAN may not hold this insulator's state."], "structure": {"cell": {"a": 4.124, "c": 30.1}, "sites": [["Sb", "6c", 0, 0, 0.3918], ["Te", "6c", 0, 0, 0.2177], ["Se", "3a", 0, 0, 0]], "relaxed_in": "HSE06+D3", "starting_structure": "a measured one from the Crystallography Open Database"}, "values": {"bulk_modulus_in_HSE06+D3_in_GPa": 36, "shear_modulus_in_HSE06+D3_in_GPa": 18, "Young's_modulus_in_HSE06+D3_in_GPa": 47}, "notes_on_the_results": {"notes": ["Elastic constants in GPa (atoms relaxed under strains of about 1%, x along a and y in the plane of a and b): C₁₁ = 85.4, C₁₂ = 24.1, C₁₃ = 20.1, C₃₃ = 41.9, C₄₄ = 12.3, C₁₄ = −6.2.", "A polycrystal, by Hill's mean: bulk modulus 35.7 GPa, shear modulus 18.4 GPa, Young's modulus 47.2 GPa, Poisson's ratio 0.28."]}, "run_times": {"this_calculation": ["HSE06+D3 relaxation in a fixed cell for the elastic constants, 5 runs (5 atoms, 64 k-points): from 7 s (1 step) to 17 s (5 steps) on 16 vCPUs, summing to 66 s."]}}